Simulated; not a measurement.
{"formula": "Cu2TiSe3", "space_group": "C2/m", "property": "point defect", "of": {"defect": "Br on Se's site", "site": ["Se", "4i", 0.0901, 0, 0.8431]}, "method": {"name": "HSE06 supercell at one k-point, with the atoms held where r²SCAN left them after a search in PBEsol, and corrected for its size", "program": "VASP 6.6.1, with our DFT code for the band gap and the permittivities, our DFT code for the step to the valence-band top, and pydefect 0.10.1 for the correction", "known_error": "Twenty donors' levels were 0.13 eV from measured ones on average, but the eight deeper than 0.1 eV were 0.3 off and the worst 1.2. Any check of this hybrid's levels against measurement, here or in the notes, used r²SCAN's step from the supercell's highest filled level to the valence-band top. None was repeated with the hybrid's own step, which is used here. That step is calculated in our DFT code, and is taken to be the same in VASP."}, "notes": ["Charges from +1 to −1 were calculated, in a supercell of 48 atoms whose images lie 10.1 Å apart. There, at one mean-value k-point, away from Γ, VASP relaxed twelve defect structures with PBEsol, and then, with r²SCAN, the best at each charge that the defect held. A relaxation stops, often at its first step in the second functional, once it is predicted to gain under 4 meV more in the first or 8 meV in the second, and that gain is counted. One that runs out of steps may have up to 50 meV left. The size correction (after Kumagai and Oba) uses a static permittivity of 12 to 31 by axis, from our DFT code's perturbation theory with r²SCAN. That functional gives this crystal a direct gap of only 0.47 eV, so the permittivity is a rough one, from a coarse k-mesh that avoids the points of high symmetry. Of three sites it is on the one that is lowest at a charge of +1, by 0.08 and 0.26 eV in PBEsol. Its other charges were started only there, and on another site its levels may differ.", "Only the nearest neighbours are listed, so longer bonds may be left out.", "The remaining notes are on the crystal's structure and ground state.", "r²SCAN puts Cu's and Ag's filled d levels too high, so such a compound's gap is typically 0.6 to 1.1 eV too narrow, and can close."], "caution": "Some of these results are doubtful; see the notes after them.", "values": {"host_band_gap_eV": 0.84, "stable_charges": [1, 0], "further_charges_may_be_stable": true, "transition_levels": [{"charges": "+1/0", "above_valence_band_eV": 0.43, "below_conduction_band_eV": 0.41}]}, "structure": {"cell": {"a": 18.724, "b": 3.758, "c": 6.691, "beta": 95.09}, "sites": [["Cu", "4i", 0.0418, 0, 0.1635], ["Cu", "4i", 0.2898, 0, 0.5626], ["Ti", "4i", 0.3532, 0, 0.9427], ["Se", "4i", 0.0901, 0, 0.8431], ["Se", "4i", 0.2448, 0, 0.2107], ["Se", "4i", 0.4172, 0, 0.6409]], "relaxed_in": "r²SCAN", "starting_structure": "a calculated one, made by putting other elements into a structure from the Materials Project or the Crystallography Open Database and relaxing it with the learned potential PET-OMat"}, "ground_state": {"method": "r²SCAN", "program": "our DFT code", "energy_above_hull_meV_per_atom": 0, "magnetic_order": "none"}, "notes_on_the_results": {"notes": ["VASP then ran HSE06 on two of the defect's structures and on the perfect cell, with the atoms held. Those are the states that were stable in r²SCAN or might become so, and the hybrid hasn't tested any other charge. The valence-band top is the perfect cell's highest level, moved by HSE06's own step from its k-point to the true top, and the gap of 0.8 eV is HSE06's by our DFT code. The step from the perfect cell's highest filled level to the valence-band top is 0.24 eV, by two HSE06 runs in our DFT code on r²SCAN's structures: the perfect supercell at its one k-point, and the crystal's own cell on a k-mesh. Having only one k-point shifts that level, usually downwards through the exact exchange, and counting the step from it cancels that error.", "As the Fermi level rises through the gap, the defect's charge goes from +1 to 0. (+1/0) lies 0.43 eV above the valence-band top and 0.41 eV below the conduction-band bottom. No negative state was found to be stable in the gap.", "Counting from the valence-band top, the study from r²SCAN's energies, in the same gap, has (+1/0) shallow, about 0.099 eV from the conduction-band bottom by a hydrogen-like model.", "At a charge of +1, it has 2 Cu at 2.54 to 2.59 Å and 2 Ti at 2.71 to 2.74 Å, where Se had 2 Cu at 2.40 to 2.47 Å and 2 Ti at 2.54 Å. At a charge of 0, with one unpaired electron and 80% of the atoms' spin on one Ti, it has 2 Cu at 2.55 to 2.58 Å and 2 Ti at 2.72 to 2.74 Å, where Se had 2 Cu at 2.40 to 2.47 Å and 2 Ti at 2.54 Å.", "At a charge of −1 the extra electrons spread widely from each of the search's usual starting structures that settled in PBEsol, whose conduction band lies too low. So four distorted starting structures were relaxed again at a k-point where that band lies 0.19 eV higher. None gave a settled structure with those electrons localised in the gap. A DX centre isn't ruled out."]}, "run_times": {"this_property": ["Our DFT code, r²SCAN single point (12 atoms, 36 k-points): 9 s on 4 vCPUs (Intel Xeon).", "Our DFT code, HSE06 single point with band energies (12 atoms, 80 k-points, bands at 4 k-points): 4.3 min on 16 vCPUs (AMD EPYC).", "Our DFT code, HSE06 single point (12 atoms, 80 k-points): 3.1 min on 16 vCPUs (AMD EPYC).", "Our DFT code, r²SCAN single point with band energies (12 atoms, 135 k-points, bands at 4 k-points): 23 s on 4 vCPUs (Intel Xeon).", "Our DFT code, r²SCAN DFPT permittivity and Born charges with their ground state (12 atoms, 36 k-points): 3.6 min on 16 vCPUs (AMD EPYC).", "Our DFT code, r²SCAN DFPT Γ-point phonons with their ground state (12 atoms, 36 k-points): 16 min on 16 vCPUs (AMD EPYC).", "pydefect, finite-size charge corrections, 12 runs: 2 to 3 s each on 4 vCPUs (AMD EPYC), summing to 30 s.", "Our DFT code, HSE06 single point of the perfect supercell for the step to the valence-band top (48 atoms, 1 k-point): 26 s on 16 vCPUs (Intel Xeon).", "Our DFT code, HSE06 single point with band edges for the step to the valence-band top (12 atoms, 84 k-points): 46 s on 16 vCPUs (Intel Xeon).", "Its runs, timed or not, include those on the perfect crystal, and the semilocal search for the defect's structures."]}}